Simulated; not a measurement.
{"formula": "NbVCo2Si2", "space_group": "Pm", "property": "orbital make-up of the electronic states", "method": {"name": "r²SCAN, with Löwdin's projections of the states", "program": "our DFT code", "known_error": "In our tests on 61 crystals, our DFT code and VASP agreed within 0.05 eV on a centre and 1 point on a share nine times in ten, but another choice of orbitals often changes a share by 10 to 60% of itself, and typically moves a centre by 0.1 eV, or by 0.3 for an early metal's d and 0.7 for a metal's p."}, "notes": ["Our DFT code projects the states on free atoms' orbitals, made orthogonal by Löwdin's method, and our own script averages over energy, so counts and shares are approximate.", "A shell's centre is the mean energy of the middle 80% of its filled states, over all its element's atoms, and its marks are the means around their 10% and 90% points. Its count includes its share of the bonds, so a formally empty shell has one too.", "The shares of the highest filled and the lowest empty state are means over any states that are degenerate with them. Those within 0.3 eV can differ, since a flatter band nearby can outweigh that state.", "The rest of the states lies in shells that aren't named, such as most elements' outer s, or in no orbital, as between the atoms. Most metals' empty p shells aren't projected on, so their neighbours' counts and shares take in part of that weight.", "The remaining notes are on the crystal's structure and ground state.", "r²SCAN puts the magnetic metals Cr, Fe and Co too low in energy beside many of their compounds, so one that has been made can seem unstable, most of all where that element is among its competing phases.", "In an intermetallic compound, boride, carbide or silicide of a transition metal, the gap in r²SCAN can be too wide as well as too narrow."], "values": {"filled_shells": {"Nb 4d": {"electrons_per_atom": 4.3, "centre_eV": -2.39, "lower_mark_eV": -5.8, "upper_mark_eV": -0.5}, "V 3d": {"electrons_per_atom": 3.9, "centre_eV": -1.61, "lower_mark_eV": -4.1, "upper_mark_eV": -0.4}, "Co 3d": {"electrons_per_atom": 7.9, "centre_eV": -1.91, "lower_mark_eV": -3.6, "upper_mark_eV": -0.7}, "Si 3p": {"electrons_per_atom": 3.1, "centre_eV": -2.93, "lower_mark_eV": -4.8, "upper_mark_eV": -0.5}}, "shares_within_0.3_eV_of_the_valence_band_top_percent": {"Co 3d": 43, "Si 3p": 22, "V 3d": 16, "Nb 4d": 12, "the rest": 6}, "shares_within_0.3_eV_of_the_conduction_band_bottom_percent": {"V 3d": 64, "Nb 4d": 25, "Co 3d": 4, "Si 3p": 4, "the rest": 3}, "shares_of_the_highest_filled_state_percent": {"Co 3d": 52, "Nb 4d": 15, "V 3d": 14, "Si 3p": 14, "the rest": 6}, "shares_of_the_lowest_empty_state_percent": {"V 3d": 75, "Nb 4d": 22, "the rest": 2}}, "structure": {"cell": {"a": 7.775, "b": 3.885, "c": 11.655, "beta": 109.44}, "sites": [["Nb", "1a", 0, 0, 0], ["Nb", "1a", 0.2495, 0, 0.4973], ["Nb", "1a", 0.5023, 0, 0.0011], ["Nb", "1b", 0.124, 0.5, 0.7471], ["V", "1a", 0.7495, 0, 0.4987], ["V", "1b", 0.3763, 0.5, 0.2513], ["V", "1b", 0.6264, 0.5, 0.7485], ["V", "1b", 0.8758, 0.5, 0.2504], ["Co", "1a", 0.0528, 0, 0.6186], ["Co", "1a", 0.3169, 0, 0.1307], ["Co", "1a", 0.5682, 0, 0.6245], ["Co", "1a", 0.8156, 0, 0.1315], ["Co", "1b", 0.1857, 0.5, 0.3686], ["Co", "1b", 0.4434, 0.5, 0.8713], ["Co", "1b", 0.6866, 0.5, 0.3747], ["Co", "1b", 0.9301, 0.5, 0.8716], ["Si", "1a", 0.1255, 0, 0.2493], ["Si", "1a", 0.3822, 0, 0.7476], ["Si", "1a", 0.6277, 0, 0.2549], ["Si", "1a", 0.868, 0, 0.7458], ["Si", "1b", 0.2527, 0.5, 0.0034], ["Si", "1b", 0.5067, 0.5, 0.4992], ["Si", "1b", 0.7517, 0.5, 0.0021], ["Si", "1b", 0.991, 0.5, 0.4936]], "relaxed_in": "r²SCAN", "starting_structure": "a calculated one from the Open Quantum Materials Database"}, "ground_state": {"method": "r²SCAN", "program": "our DFT code", "energy_above_hull_meV_per_atom": 56, "magnetic_order": "none"}, "notes_on_the_results": {"notes": ["Energies are from the valence-band top, and states are counted down to −12 eV, or −17 for Nb 4d, V 3d and Si 3p. A shell may have gaps between its marks, so its centre is a mean and needn't be a level. Weight in a distant band can pull a mark far out, and the centre too."]}, "run_times": {"this_property": ["Our DFT code, r²SCAN single point with density of states (24 atoms, 96 k-points, 560-point k-mesh for the density of states): 4.6 min on 16 vCPUs (Intel Xeon)."]}}